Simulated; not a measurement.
{"formula": "TiPd2Pt", "space_group": "P4/mmm", "property": "optical response and colour of a metal", "method": {"name": "r²SCAN", "program": "dft", "known_error": "In our tests on 21 metals, its reflectance near 633 nm missed the measured one by 4 percentage points in the median, but by 19 to 28 in copper, TiN and AuAl₂, and in an earlier test by 38 in VN."}, "notes": ["The spectrum is that of independent particles, without local fields or spin–orbit coupling. The free electrons' damping isn't calculated, but taken as 0.1 eV. The transitions between bands are smeared by 0.1 eV, and their lifetimes, which would smooth peaks and dips, are left out.", "A reflectance is a flat surface's at normal incidence, and the colour is that of its mirror reflection in daylight. They and ε are means over polarisations. The film is free-standing and has that mean ε, and the sunlight is AM1.5G. The sphere is far smaller than the wavelength, and a value for a range is a mean over photon energy. The dip is the lowest clear local minimum from 390 to 750 nm, and its place is only rough.", "The lowest plasmon is taken as the first energy at which ε₁ rises through zero with an ε₂ under 2, or under 5 if that zero is sharp. The strongest peak of energy loss can lie far higher. Over 8 eV ε₁ often grazes zero, so the plasmon can be many eV wide, and another zero could have counted. Its energy hasn't been tested against measurement."], "structure": {"cell": {"a": 3.874, "c": 3.956}, "sites": [["Ti", "1a", 0, 0, 0], ["Pd", "2e", 0, 0.5, 0.5], ["Pt", "1c", 0.5, 0.5, 0]], "relaxed_in": "r²SCAN", "starting_structure": "a calculated one from the Alexandria database"}, "values": {"unscreened_plasma_energy_of_free_electrons_eV": 2.65, "least_unscreened_plasma_energy_over_polarisations_eV": 2.54, "polarisation_of_plasmon_and_onset": "none, as they are those of the mean ε", "lowest_plasmon_eV": 21.68, "interband_onset_eV": null, "reflectance_percent": {"450 nm": 59, "550 nm": 68, "633 nm": 65, "650 nm": 66}, "permittivity_at_633_nm": {"ε1": 6.8, "ε2": 49}, "dip_in_reflectance": {"wavelength_nm": 460, "reflectance_percent": 59}, "interband_ε2": {"0.5 eV": 8.9, "0.75 eV": 14, "1 eV": 27, "1.25 eV": 44, "1.5 eV": 47, "2 eV": 48, "3 eV": 32, "5 eV": 6.1}, "colour_CIELAB": {"L*": 85, "a*": -3, "b*": 5, "C*": 6}, "sunlight_absorbed_by_an_opaque_piece_percent": 37, "daylight_through_a_10_nm_film_percent": 8, "width_of_hyperbolic_range_eV": 0.0, "absorption_of_a_small_sphere_in_water_um2_per_um3": {"400 to 700 nm": 7.4, "700 to 1350 nm": 1.7}, "mean_interband_ε2_from_800_to_2500_nm": 29}, "ground_state": {"method": "r²SCAN", "program": "dft", "energy_above_hull_meV_per_atom": 12, "magnetic_order": "none"}, "notes_on_the_results": {"notes": ["The free electrons' plasma energy is 2.65 eV (2.7 across c and 2.5 along c). The mean ε₁ first rises through zero at 0.37 eV, but with an ε₂ of 19 that is too damped to count as a plasmon. The lowest zero that is sharp, or has little loss, is the plasmon at 21.68 eV.", "Up to 8 eV, the mean ε₂ of the transitions between bands has a local peak of 55 at 1.8 eV. It is already over 1 at 0.3 eV, the lowest energy that is looked at, so no onset is given. A clear window, in which it stays under 1 just above the plasmon, is looked for only where the plasmon lies under 5 eV.", "At 633 nm, depending on the polarisation, it reflects 66% across c and 63% along c, a contrast of 3 points.", "The absorption of a small sphere of it in water has no strong, clear peak between 0.5 and 5 eV, but rises to 84 μm² per μm³ by 5 eV. The sphere's plasmon needs ε₁ near −3.5 and a small ε₂.", "From 2.73 eV to 2.91 eV, ε₁ is negative for one polarisation and positive for another, and that is the widest of several such stretches. But to count as hyperbolic it has to be larger in size than ε₂ in both, and no such range is 0.05 eV wide. Within that stretch it comes nearest at 2.85 eV, where ε is −2.5 + 31i across c and 2.3 + 31i along c."]}, "run_times": {"this_property": ["r²SCAN single point with independent-particle optics (4 atoms, 972 k-points, 486-point k-mesh for the optics, 74 bands, k·p interpolation between the k-points): 64 s on 4 vCPUs (AMD EPYC)."]}}